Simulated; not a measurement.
{"formula": "Cs3SnPSe7", "space_group": "P-1", "property": "band gap under pressure", "method": {"name": "r²SCAN+rVV10, from cells of slightly less and more volume with the shape and atoms relaxed, at 0 K", "program": "dft", "known_error": "In our tests of r²SCAN on nine mostly stiff crystals without moments, the gap's dE/d ln V was on average 1.0 eV from the measured one and its dE/dP 7 meV per GPa, though a soft crystal's error per GPa can be many times that."}, "notes": ["The slopes leave out spin–orbit coupling, which can change them.", "The remaining notes are on the crystal's structure and ground state.", "The gap in r²SCAN+rVV10 is typically 20 to 30% too narrow, by our tests."], "caution": "Some of these results are doubtful; see the notes after them.", "structure": {"cell": {"a": 7.445, "b": 9.86, "c": 12.356, "alpha": 80.39, "beta": 88.39, "gamma": 69.61}, "sites": [["Cs", "2i", 0.0616, 0.466, 0.303], ["Cs", "2i", 0.3294, 0.8787, 0.0971], ["Cs", "2i", 0.374, 0.8133, 0.4786], ["Sn", "2i", 0.4042, 0.5761, 0.8646], ["P", "2i", 0.2214, 0.0631, 0.7214], ["Se", "2i", 0.0272, 0.9299, 0.703], ["Se", "2i", 0.0682, 0.7737, 0.8727], ["Se", "2i", 0.1308, 0.1982, 0.5589], ["Se", "2i", 0.1439, 0.1762, 0.8601], ["Se", "2i", 0.316, 0.4064, 0.029], ["Se", "2i", 0.4685, 0.4791, 0.692], ["Se", "2i", 0.4868, 0.0933, 0.2636]], "relaxed_in": "r²SCAN+rVV10", "starting_structure": "a calculated one from the Materials Project"}, "values": {"gap_slope_with_pressure_meV_per_GPa": 8.0, "gap_slope_with_log_volume_eV": -0.11, "least_direct_gap_slope_with_log_volume_eV": null, "hydrostatic_bulk_modulus_GPa": 13.9}, "ground_state": {"method": "r²SCAN+rVV10", "program": "dft", "energy_above_hull_meV_per_atom": 0, "band_gap_eV": 1.86, "band_gap_with_spin_orbit_eV": 1.85, "magnetic_order": "none"}, "notes_on_the_results": {"notes": ["With 2% less and more volume (steps of 0.02 in ln V), and the shape and atoms relaxed, the pressure changes by +0.29 and −0.26 GPa, which is a bulk modulus of 13.9 GPa. Each 1% of volume changes a by 0.36%, b by 0.44% and c by 0.29%, and the angles too.", "The r²SCAN+rVV10 gap changes by −1 meV when squeezed and by −6 meV when stretched, so dE/d ln V is −0.11 eV and dE/dP is 8.0 meV per GPa. The two sides differ, so that slope is rough.", "The least direct gap changes by +1 meV when squeezed and by −13 meV when stretched. Those make no single slope. The squeezed side alone gives a dE/d ln V of −0.03 eV and the stretched side −0.65, and neither counts as a result.", "A slope of under 1 eV in the volume is within the method's error, so even its sign is unsure."]}, "run_times": {"this_property": ["r²SCAN+rVV10 relaxation in a fixed cell, 11 runs (24 atoms, 60 k-points): from 54 s (4 steps) to 5.4 min (7 steps) on 16 vCPUs, summing to 27 min.", "r²SCAN+rVV10 single point with band energies, 3 runs (24 atoms, bands at 54 k-points): from 25 s to 28 s (both of those: 12 k-points) on 16 vCPUs (AMD EPYC), summing to 79 s.", "Together these used 7.6 vCPU-hours."]}}